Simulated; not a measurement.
{"formula": "Ba6Sr2Mg", "space_group": "C2/m", "property": "orbital make-up of the electronic states", "method": {"name": "r²SCAN, with Löwdin's projections of the states", "program": "our DFT code", "known_error": "In our tests on 61 crystals, our DFT code and VASP agreed within 0.05 eV on a centre and 1 point on a share nine times in ten, but another choice of orbitals often changes a share by 10 to 60% of itself, and typically moves a centre by 0.1 eV, or by 0.3 for an early metal's d and 0.7 for a metal's p."}, "notes": ["Our DFT code projects the states on free atoms' orbitals, made orthogonal by Löwdin's method, and our own script averages over energy, so counts and shares are approximate.", "A shell's centre is the mean energy of the middle 80% of its filled states, over all its element's atoms, and its marks are the means around their 10% and 90% points. Its count includes its share of the bonds, so a formally empty shell has one too.", "Energies are from the Fermi level, and states are counted down to −17 eV. A shell may have gaps between its marks, so its centre is a mean and needn't be a level. Weight in a distant band can pull a mark far out, and the centre too.", "Densities of states are of both spins, and are converged to about 5%, except beside narrow peaks and in dips. Those at the Fermi level are averaged over about 0.1 eV, so beside a steep edge they take in its tail.", "The rest of the states lies in shells that aren't named, such as most elements' outer s, or in no orbital, as between the atoms. Most metals' empty p shells aren't projected on, so their neighbours' counts and shares take in part of that weight.", "The empty d shells of Ba and Sr are projected on for the shares, and not for the counts.", "The d shells of Ba and Sr are wide enough to take in part of the neighbours' states, so their weight at the Fermi level can be too high.", "These states are calculated without spin–orbit coupling, which would split Ba 5p."], "caution": "The crystal's structure or ground state is in some doubt; see the notes after the results.", "structure": {"cell": {"a": 21.356, "b": 4.424, "c": 11.454, "beta": 99.1}, "sites": [["Ba", "4i", 0.1451, 0, 0.4551], ["Ba", "4i", 0.2811, 0, 0.1848], ["Ba", "4i", 0.4013, 0, 0.9084], ["Sr", "4i", 0.0386, 0, 0.751], ["Mg", "2d", 0, 0.5, 0.5]], "relaxed_in": "r²SCAN", "starting_structure": "a calculated one from the Alexandria database"}, "values": {"filled_shells": {"Ba 5p": {"electrons_per_atom": 6.0, "centre_eV": -14.73, "lower_mark_eV": -14.9, "upper_mark_eV": -14.6}}, "states_at_the_fermi_level_per_eV_per_atom": 0.69, "mean_states_per_eV_per_atom_in_ranges_from_the_fermi_level": {"−1.5 to 0 eV": 0.98, "−0.3 to 0 eV": 0.84, "0 to 0.3 eV": 1.1, "0 to 1.5 eV": 1.63}, "shares_at_the_fermi_level_percent": {"Ba 5d": 63, "Sr 4d": 17, "the rest": 20}, "states_at_the_fermi_level_per_eV_per_atom_of_its_element": {"Ba 5d": 0.65, "Sr 4d": 0.53}}, "ground_state": {"method": "r²SCAN", "program": "our DFT code", "energy_above_hull_meV_per_atom": 15, "magnetic_order": "antiferromagnetic"}, "notes_on_the_results": {"notes": ["Within 1.5 eV of the Fermi level the density of states, per eV and atom and averaged over about 0.1 eV, is highest (2.10) at +1.15 eV. Within 1.5 eV of the Fermi level it is lowest (0.58) at the lower end of that range.", "The remaining notes are on the crystal's structure and ground state.", "Only some starts reach its moments, and DFT often gives such a metal moments that the real one lacks, so this one's may not be real."]}, "run_times": {"this_property": ["Our DFT code, r²SCAN single point with density of states, with its SCF unconverged, 2 runs (18 atoms, 72 k-points, 300-point k-mesh for the density of states, spin-polarised): 6.8 to 11 min each on 16 vCPUs (AMD EPYC).", "Our DFT code, r²SCAN single point with density of states, 2 runs (18 atoms, 72 k-points, 300-point k-mesh for the density of states, spin-polarised): 10 to 25 min each on 32 vCPUs (Intel Xeon).", "Together these used 23 vCPU-hours.", "Of these, the runs added for the analysis of the shells (methods run: r²SCAN) used 16 vCPU-hours.", "Of these, the runs added for the analysis of the Fermi level (methods run: r²SCAN) used 7.2 vCPU-hours.", "A calculation may also rest on runs that weren't added for it."]}}